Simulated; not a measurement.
{"formula": "Ba3Ga10GeO20", "space_group": "C2/m", "property": "surface energy and band edges", "of": {"face": "(1 1 0)", "terminations": ["O, with BaGa2O2 at 0.91 Å beneath it as cut", "O, with Ga at 0.23 Å and O at 0.43 Å beneath it as cut"]}, "method": {"name": "r²SCAN on a slab, with HSE06 for the band edges that are marked so", "program": "dft", "known_error": "In our tests on ten faces, ionisation energies were on average 0.4 eV off in HSE06 and 0.8 in r²SCAN, and up to 1.1 and 1.7 too low (MgO), and seven faces' affinities 0.3 and 0.4 eV off on average, and up to 0.9 and 1.2; the surface energy is untested."}, "notes": ["The cut parts groups that share a corner in the crystal, and leaves the bridging O on only one of them. Such a face may bond again in a way that wasn't found, and lie much lower.", "The band edges are the crystal's own, and leave out the face's states in the gap, which either side may hold.", "The cut breaks 8.2 Ga–O (1.82 to 1.87 Å) and 4.1 Ba–O (2.80 to 2.81 Å) bonds per nm², for the two new faces together.", "The slab's two sides differ, so its energy and stress are their means, and any pair of numbers is in the order of the terminations.", "The slab is bare and stoichiometric. A learned potential (PET-OMat) chose its cut and starting positions, from which r²SCAN relaxed it, with its middle held. A reconstruction may have been missed.", "The remaining notes are on the crystal's structure and ground state.", "The gap in r²SCAN is typically 20 to 30% too narrow, by our tests."], "caution": "Some of these results are doubtful; see the notes after them.", "values": {"mean_surface_energy_J_per_m2": 1.45, "ionisation_energy_eV": [6.22, 7.14], "electron_affinity_eV": [2.62, 3.54], "ionisation_energy_hse06_eV": [6.98, 7.89], "electron_affinity_hse06_eV": [2.27, 3.18], "filled_surface_states_above_valence_top_eV": 0.79, "mean_tensile_surface_stress_averaged_over_directions_N_per_m": -0.2, "outer_atoms_move_out_from_slab_middle_A": [{"O": -0.16}, {"O": 0.01}]}, "structure": {"cell": {"a": 15.949, "b": 11.693, "c": 5.088, "beta": 107.54}, "sites": [["Ba", "2a", 0, 0, 0], ["Ba", "4i", 0.281, 0, 0.2581], ["Ga", "4h", 0, 0.367, 0.5], ["Ga", "8j", 0.1371, 0.289, 0.1662], ["Ga", "8j", 0.1458, 0.1382, 0.6607], ["Ge", "2b", 0, 0.5, 0], ["O", "4i", 0.098, 0, 0.5259], ["O", "4i", 0.4375, 0, 0.625], ["O", "8j", 0.0696, 0.3851, 0.8954], ["O", "8j", 0.0843, 0.2567, 0.4394], ["O", "8j", 0.1408, 0.1473, 0.0165], ["O", "8j", 0.2388, 0.3653, 0.3264]], "relaxed_in": "r²SCAN", "starting_structure": "a guess, made by putting other elements into another crystal's structure, and relaxing or resizing it with learned potentials", "slab": {"atoms": 102, "thickness_A": 27.8, "surface_cell": {"a": 5.09, "b": 9.89, "gamma": 75.9}}}, "ground_state": {"method": "r²SCAN", "program": "dft", "energy_above_hull_meV_per_atom": 0, "magnetic_order": "none"}, "notes_on_the_results": {"notes": ["Another cut of this face, which the learned potential puts about as low or lower, wasn't calculated to the end or failed a check."]}, "run_times": {"this_property": ["The learned potential PET-OMat, first guess at the structure, which DFT may not use (34 atoms): 9 s on 4 vCPUs (Intel Xeon).", "The learned potential PET-OMat, screening and relaxations of candidate slabs, 4 runs: from 68 s (at most 128 atoms, 1 face) to 10 min (at most 128 atoms, 13 faces) on 16 vCPUs, summing to 18 min.", "r²SCAN relaxation in a fixed cell, 6 runs (8 k-points, cell with vacuum): from 39 s (68 atoms, 8 steps) to 75 s (102 atoms, 7 steps) on 16 vCPUs (AMD EPYC), summing to 5.4 min.", "r²SCAN single point, 20 runs: from 8 s (34 atoms, 36 k-points) to 7.1 min (102 atoms, 66 k-points, cell with vacuum) on 16 vCPUs, summing to 28 min.", "r²SCAN single point (34 atoms, 32 k-points): 38 s on 4 vCPUs (Intel Xeon).", "r²SCAN single point with band energies, 3 runs (102 atoms, cell with vacuum): from 78 s (8 k-points, bands at 22 k-points) to 2.9 min (12 k-points, bands at 22 k-points) on 16 vCPUs (AMD EPYC), summing to 5.8 min.", "r²SCAN single point with band energies, 2 runs (34 atoms, bands at 1 k-point): 20 s (12 k-points) and 24 s (18 k-points) on 4 vCPUs (Intel Xeon).", "HSE06 single point with band energies (34 atoms, 12 k-points, bands at 1 k-point): 48 s on 16 vCPUs (Intel Xeon).", "HSE06 single point, 3 runs (68 atoms, cell with vacuum): from 43 s (3 k-points) to 3.3 min (6 k-points) on 16 vCPUs, summing to 6.8 min.", "Together these used 17 vCPU-hours.", "These runs were for 6 cuts of its faces together."]}}